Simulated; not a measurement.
{"material": "amorphous Zr₇₅Sr₁₉La₆ oxide", "family": "amorphous high-κ oxides", "design": {"base": "Zr", "second": "La", "second_percent": 6, "third": "Sr", "third_percent": 19, "fourth": null, "fourth_percent": 0, "nitrogen": 0}, "nominal_atomic_percent": {"La": 2.16, "O": 64.03, "Sr": 6.83, "Zr": 26.98}, "method": "One cell of this glass, which learned potentials quenched from the melt and DFT then relaxed. One cell's values scatter about the glass's. Springs kept the hot anions from pairing. So fast a quench leaves more disorder than a real glass has, and the composition may really crystallise or unmix. VASP then calculated the cells in r²SCAN+rVV10 at one k-point, without spin. A cell counts as relaxed if no force is over 0.15 eV/Å. A learned potential proposes how the ions follow a strain or a field, and directions in which it slides are pinned. That can leave one cell's modulus a fifth too high. The moduli are Voigt's averages, an upper bound. Neighbours are counted within 1.32 times the cation's usual distance to its three nearest anions, and their means are over the cations. The mean bond length averages each kind of bond's median. The formation energy is from the elements' crystals and molecules, whose runs had their own cutoff and k-meshes, with no correction. The electrons' responses are plain r²SCAN's. The spectrum is of independent electrons on a finer mesh, with the empty bands raised by HSE06's shift. Tauc's line is fitted where α is 30,000 to 200,000 per cm, and no gap is given where it ends well below the cells' lowest transitions. The index is at 633 nm, from ε∞ in a finite field, with that spectrum's dispersion.", "check_against_measurements": {"summary": "Against measurements on dense films and bulk glasses of oxides and oxynitrides, this method's mean error, and its root-mean-square error in a change, were: density 1% low and 5% (45 cases); Young's modulus 18% low and 21% (29 cases); index 1% high and 3% (34 cases); dielectric constant κ 3% low and 37% (76 cases); Tauc gap 13% low and 23% (31 cases, and 1 with no value). Over amorphous materials of all sorts, they were 1% high and 2% for 50 bond lengths, and 1% high and 13% for 53 coordination numbers. No formation energy or thermal conductivity was compared.", "properties": {"density": {"bar": "met", "least_change_taken_as_resolved": "12%"}, "Young's modulus": {"bar": "missed, with an error in a change of 21% (23% among films), against a bar of 11% and 64% for predicting no change", "least_change_taken_as_resolved": "26%"}, "refractive index": {"bar": "missed, with an error in a change of 4.1% among films, against a bar of 3.5% and 19% for predicting no change", "least_change_taken_as_resolved": "7%"}, "dielectric constant κ": {"bar": "missed, with an error in a change of 37% (45% among films), against a bar of 15% and 90% for predicting no change", "least_change_taken_as_resolved": "57%"}, "Tauc gap": {"bar": "missed, with an error in a change of 23%, against a bar of 9% and 39% for predicting no change", "least_change_taken_as_resolved": "26%"}, "mean bond length": {"bar": "missed, with an error in a change of 2.7% among films, against a bar of 2% and 22% for predicting no change", "least_change_taken_as_resolved": "4%"}, "mean coordination number": {"bar": "missed, with an error in a change of 13% (15% among films), against a bar of 10% and 69% for predicting no change", "least_change_taken_as_resolved": "17%"}}}, "known_limit": "In the comparison with measurements, five of nine films with much La or Zr had a calculated κ of 1.6 to 1.8 times the measured one, though two of LaLuO₃ had a third too little. So a rise in κ that comes from adding either may not be real.", "atoms_in_the_cell": {"La": 2, "O": 64, "Sr": 7, "Zr": 27}, "density_g_per_cm3": 5.167, "youngs_modulus_gpa": 114.859, "mean_coordination": 6.333, "mean_bond_length_angstrom": 2.239, "formation_energy_ev_per_atom": -3.639, "static_dielectric_constant": 18.209, "refractive_index": 2.061, "tauc_gap_ev": 5.411, "bulk_modulus_gpa": 102.74, "shear_modulus_gpa": 43.717, "electronic_dielectric_constant": 4.112, "hse06_gap_between_levels_at_gamma_ev": 5.339, "failures": [], "structure_from_the_learned_potential": {"cubic_cell_side_angstrom": 11.217, "positions_angstrom": {"La": [[6.382, 8.414, 6.482], [1.974, 7.863, 0.374]], "O": [[9.383, 10.846, 2.416], [4.854, 2.889, 8.163], [9.389, 6.357, 0.998], [7.146, 3.952, 6.733], [7.401, 2.84, 9.272], [3.581, 11.162, 8.495], [4.783, 8.419, 8.333], [10.304, 2.751, 8.148], [1.817, 10.847, 4.133], [4.492, 1.003, 2.804], [10.03, 1.893, 3.895], [7.768, 1.299, 0.344], [4.712, 0.886, 5.681], [6.061, 4.646, 10.633], [5.686, 6.91, 4.4], [3.644, 8.291, 2.436], [4.607, 9.355, 4.969], [1.765, 5.159, 10.526], [6.149, 9.689, 2.432], [1.994, 2.823, 8.561], [10.823, 10.996, 5.267], [2.033, 5.343, 7.35], [1.305, 7.853, 4.43], [6.697, 10.17, 8.29], [7.967, 4.807, 4.003], [10.67, 5.189, 7.069], [11.117, 7.689, 6.995], [9.489, 9.054, 4.211], [0.812, 2.009, 6.077], [7.716, 6.079, 9.045], [0.647, 10.604, 7.789], [10.566, 5.896, 9.585], [4.124, 6.847, 0.227], [9.362, 8.568, 8.691], [0.709, 0.814, 1.988], [0.936, 6.201, 1.677], [6.787, 6.97, 1.12], [5.357, 5.951, 6.957], [9.156, 0.431, 8.882], [5.076, 3.761, 4.538], [0.702, 9.299, 2.002], [2.336, 1.047, 10.995], [2.758, 5.679, 4.493], [4.175, 5.3, 9.086], [6.09, 3.139, 1.73], [3.896, 9.471, 11.187], [8.883, 1.194, 6.209], [0.297, 9.349, 10.593], [6.53, 9.644, 10.954], [4.115, 2.931, 11.003], [11.095, 3.417, 10.392], [2.028, 7.872, 9.07], [5.381, 0.861, 10.114], [7.292, 0.764, 3.283], [8.109, 6.766, 6.274], [8.937, 9.826, 0.228], [8.796, 3.975, 0.115], [0.153, 5.099, 4.482], [10.519, 1.07, 11.059], [7.159, 10.408, 5.393], [2.947, 7.663, 6.272], [3.34, 4.475, 1.877], [0.253, 3.677, 1.752], [2.252, 2.83, 3.695]], "Sr": [[6.643, 1.324, 7.288], [2.892, 10.817, 1.832], [8.376, 7.102, 3.16], [8.452, 2.939, 2.397], [9.515, 3.666, 5.632], [3.187, 3.251, 6.211], [2.871, 10.411, 6.355]], "Zr": [[5.534, 11.082, 4.24], [8.252, 9.998, 9.528], [7.781, 5.769, 11.048], [3.742, 7.534, 4.303], [7.552, 10.828, 1.458], [9.284, 2.353, 9.909], [0.745, 1.411, 4.102], [5.301, 8.331, 1.088], [6.428, 5.108, 5.216], [0.872, 2.137, 0.479], [1.024, 6.331, 5.848], [3.481, 1.754, 9.387], [0.337, 8.881, 8.634], [0.631, 4.35, 8.625], [10.731, 10.514, 0.885], [9.387, 6.609, 7.801], [6.18, 2.538, 10.983], [10.903, 5.206, 0.354], [3.732, 4.941, 11.047], [8.861, 11.168, 4.505], [4.435, 3.006, 2.832], [3.509, 6.872, 8.032], [0.252, 9.39, 3.984], [4.938, 10.093, 9.547], [6.049, 4.563, 8.399], [10.653, 0.92, 7.135], [1.557, 4.792, 3.048]]}}, "structure_relaxed_by_dft": {"cubic_cell_side_angstrom": 11.205, "positions_angstrom": {"La": [[6.387, 8.421, 6.472], [1.969, 7.853, 0.359]], "O": [[9.4, 10.813, 2.426], [4.86, 2.862, 8.21], [9.355, 6.329, 1.028], [7.126, 3.917, 6.714], [7.391, 2.83, 9.266], [3.613, 11.149, 8.45], [4.803, 8.39, 8.319], [10.303, 2.76, 8.14], [1.828, 10.849, 4.118], [4.501, 1.007, 2.777], [10.018, 1.882, 3.89], [7.752, 1.275, 0.332], [4.682, 0.925, 5.655], [6.032, 4.627, 10.629], [5.689, 6.915, 4.381], [3.622, 8.27, 2.422], [4.601, 9.362, 4.952], [1.757, 5.169, 10.514], [6.12, 9.691, 2.439], [1.996, 2.811, 8.566], [10.835, 11.004, 5.259], [2.04, 5.334, 7.337], [1.293, 7.876, 4.451], [6.696, 10.18, 8.289], [7.96, 4.799, 3.983], [10.656, 5.179, 7.06], [11.094, 7.677, 6.992], [9.472, 9.052, 4.254], [0.813, 2.056, 6.054], [7.691, 6.025, 9.034], [0.681, 10.598, 7.762], [10.533, 5.896, 9.578], [4.125, 6.828, 0.227], [9.331, 8.546, 8.674], [0.735, 0.828, 1.984], [0.918, 6.211, 1.675], [6.764, 6.947, 1.142], [5.334, 5.933, 6.939], [9.206, 0.418, 8.877], [5.068, 3.779, 4.516], [0.728, 9.301, 1.986], [2.296, 0.982, 10.951], [2.745, 5.687, 4.493], [4.173, 5.275, 9.071], [6.108, 3.143, 1.727], [3.879, 9.445, 11.169], [8.888, 1.201, 6.208], [0.264, 9.352, 10.566], [6.524, 9.587, 10.944], [4.072, 2.889, 11.064], [11.088, 3.419, 10.382], [2.032, 7.876, 9.049], [5.347, 0.823, 10.168], [7.298, 0.767, 3.271], [8.071, 6.731, 6.273], [8.927, 9.807, 0.238], [8.783, 3.963, 0.115], [0.148, 5.106, 4.469], [10.479, 1.115, 11.111], [7.134, 10.429, 5.408], [2.956, 7.669, 6.261], [3.345, 4.516, 1.879], [0.246, 3.678, 1.759], [2.268, 2.839, 3.667]], "Sr": [[6.641, 1.32, 7.259], [2.907, 10.803, 1.827], [8.343, 7.112, 3.168], [8.471, 2.931, 2.382], [9.51, 3.654, 5.617], [3.211, 3.229, 6.194], [2.857, 10.398, 6.331]], "Zr": [[5.529, 11.087, 4.224], [8.256, 9.988, 9.525], [7.752, 5.75, 11.054], [3.74, 7.536, 4.296], [7.547, 10.805, 1.465], [9.276, 2.349, 9.895], [0.759, 1.423, 4.083], [5.286, 8.316, 1.09], [6.426, 5.11, 5.209], [0.894, 2.157, 0.478], [1.017, 6.328, 5.837], [3.47, 1.721, 9.394], [0.343, 8.878, 8.611], [0.634, 4.343, 8.614], [10.732, 10.516, 0.879], [9.367, 6.59, 7.803], [6.161, 2.52, 10.975], [10.875, 5.201, 0.358], [3.735, 4.925, 11.032], [8.859, 11.163, 4.512], [4.431, 3.015, 2.808], [3.516, 6.846, 8.011], [0.242, 9.4, 3.964], [4.933, 10.061, 9.533], [6.054, 4.556, 8.391], [10.668, 0.932, 7.13], [1.559, 4.806, 3.028]]}}, "run_times": ["melt and quench on the learned potential PET-MAD-S 1.6 (with VASP's single points, to correct its pressure), 6 runs (98 to 100 atoms): 10,811 to 11,096 s each on 4 vCPUs (AMD EPYC).", "r²SCAN+rVV10 relaxation in VASP, 6 runs (98 to 100 atoms): 529 to 1,384 s each on 16 vCPUs (AMD EPYC, Intel Xeon).", "r²SCAN response to a field in VASP, 4 runs (100 atoms): 1,997 to 4,477 s each on 16 vCPUs (AMD EPYC, Intel Xeon).", "r²SCAN+rVV10 force constants in VASP, 4 runs (100 atoms): 585 to 996 s each on 16 vCPUs (AMD EPYC).", "r²SCAN+rVV10 elastic constants in VASP, 6 runs (98 to 100 atoms): 1,057 to 2,048 s each on 16 vCPUs (AMD EPYC, Intel Xeon).", "HSE06 levels in VASP, 4 runs (100 atoms): 374 to 1,035 s each on 16 vCPUs (AMD EPYC, Intel Xeon).", "r²SCAN optical spectrum in VASP, 4 runs (100 atoms): 812 to 1,694 s each on 16 vCPUs (AMD EPYC, Intel Xeon).", "r²SCAN response to a field in VASP (again, by damped steps, as the Born charges had missed their sum rule) (100 atoms): 5,058 s on 16 vCPUs (AMD EPYC)."]}